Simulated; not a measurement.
{"formula": "NaIF4", "space_group": "I4/mcm", "property": "relaxed structure and formation energy", "method": {"name": "r²SCAN", "program": "dft", "known_error": "On oxides and halides in our tests, it missed measured formation enthalpies by 0.07 eV per atom and volumes by 1% on average. Its competing phases and elements may have used any of our builds. Put on one zero, their energies agreed within 0.13 meV per atom in nine of ten, but about one magnetic run in fifty ended in another state."}, "notes": ["A learned potential took the relaxation's first steps, and DFT finished it. No distortion of lower symmetry was looked for, except any that an order of spins or orbitals brings, so the crystal may be unstable against one.", "The values with spin–orbit coupling rest on a further run, with no atom moved. All the others leave it out.", "The hull is built from a list of measured and predicted phases of these elements, in the same method. Most of those were relaxed by a learned potential and then loosely by DFT, which in a few left the potential's cell as it was.", "The formation energy is relative to bcc Na, solid I₂ and F₂ molecules.", "Our list of phases has no other structure of this formula, so none was compared.", "The gap of a halide in r²SCAN is typically 25 to 35% too narrow, by our tests.", "With spin–orbit coupling a gap in r²SCAN is usually too narrow, so it needn't be nearer the real one than the gap without."], "structure": {"cell": {"a": 5.896, "c": 10.838}, "sites": [["Na", "4a", 0, 0, 0.25], ["I", "4d", 0, 0.5, 0], ["F", "16l", 0.168, 0.668, 0.1379]], "relaxed_in": "r²SCAN", "before_relaxation": {"source": "a calculated one, made by putting other elements into a structure from the Materials Project or the Crystallography Open Database and relaxing it with the learned potential PET-OMat", "space_group": "I4/mcm", "cell": {"a": 6.064, "c": 10.994}, "sites": [["Na", "4a", 0, 0, 0.25], ["I", "4d", 0, 0.5, 0], ["F", "16l", 0.1677, 0.6677, 0.1348]]}}, "values": {"formation_energy_eV_per_atom": -1.959, "energy_above_hull_meV_per_atom": 36, "cohesive_energy_eV_per_atom": 2.93, "band_gap_eV": 3.25, "gap_is_direct": true, "least_direct_gap_eV": 3.25, "density_g_per_cm3": 3.98, "volume_Å3_per_atom": 15.7, "magnetic_order": "none", "formation_energy_with_spin_orbit_eV_per_atom": -1.961, "band_gap_with_spin_orbit_eV": 3.11, "least_direct_gap_with_spin_orbit_eV": 3.11, "dimensions_of_bonding": 3, "is_polar": false, "nearest_neighbours_Å": {"I–F": 2.05, "Na–F": 2.51}, "neighbours": {"Na": "8 F at 2.51 Å [NaF₈ square antiprism]", "I": "4 F at 2.05 Å [IF₄ square, angles 86 to 94°]", "F": "1 I at 2.05 Å and 2 Na at 2.51 Å"}, "lowest_mixture_of_other_formulas": [{"formula": "IF5", "space_group": "C2/c", "share_of_atoms": 0.6, "formation_energy_eV_per_atom": -1.686, "structure_is_from": "the Materials Project"}, {"formula": "NaF", "space_group": "Fm-3m", "share_of_atoms": 0.333, "formation_energy_eV_per_atom": -2.951, "structure_is_from": "the Materials Project"}, {"formula": "I2", "share_of_atoms": 0.067}], "energy_above_that_mixture_meV_per_atom": 36}, "notes_on_the_results": {"notes": ["Through its 8 F, Na shares edges with 4 Na, and corners with 8 I. Through its 4 F, I shares corners with 8 Na.", "The relaxed crystal is itself among the listed phases, one built by analogy with a form of NaBrF₄.", "No moments survive from a start with parallel spins.", "The band gap is direct, at the zone-boundary point k = (0, 0, 1). Here k is in the reciprocal axes of the conventional cell."]}, "run_times": {"relaxation_and_ground_state": ["The learned potential PET-MAD, first guess at the structure, which DFT may not use (12 atoms): 12 s on 4 vCPUs (AMD EPYC).", "r²SCAN single point, 3 runs (12 atoms): from 5 s (32 k-points) to 12 s (200 k-points) on 4 vCPUs (Intel Xeon), summing to 24 s.", "r²SCAN relaxation (12 atoms, 75 k-points, 6 steps): 5 s on 4 vCPUs (AMD EPYC 9R45).", "r²SCAN single point with band energies, 2 runs (12 atoms, 75 k-points): 3 s (bands at 3 k-points) and 6 s (bands at 38 k-points) on 4 vCPUs (AMD EPYC 9R45).", "r²SCAN+SOC single point with band energies (12 atoms, 32 k-points, bands at 7 k-points): 17 s on 4 vCPUs (Intel Xeon Platinum 8488C).", "r²SCAN+SOC single point with band energies (12 atoms, 32 k-points, with a search for the band edges over many further k-points): 10 s on 16 vCPUs (AMD EPYC).", "Together these used 7.1 vCPU-minutes."]}}